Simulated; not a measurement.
{"formula": "Tb2Ti2O5S2", "space_group": "I4/mmm", "property": "electronic permittivity and Born charges", "method": {"name": "HSE06 perturbation theory, with the ions held, on the structure from r²SCAN", "program": "our DFT code", "known_error": "In our tests of HSE06 on 19 crystals without moments, the electronic permittivity was typically 2% from the measured one, and at worst 35% too low, but no tested crystal had 4f in the core."}, "notes": ["The indices and the reflectance, at normal incidence, hold well below the gap and above the vibrations, and the polarisability is by Clausius and Mossotti's relation. A single permittivity is a mean over directions, and the single index and the reflectance follow from the mean electronic permittivity. The principal indices are listed lowest first, and the birefringence is their spread.", "Tensors have x along a and y in the plane of a and b, and a Born tensor is that of the atom at its site's listed position, with a row for each direction of the field. An element's sites are numbered in the structure's order.", "The structure's stability wasn't tested in HSE06.", "The remaining notes are on the crystal's structure and ground state.", "Tb is calculated as trivalent, with its 4f electrons held in the core, so their moment and levels are left out. Its PAW file is pslibrary's, regenerated with an added f projector that was set by agreement with VASP.", "Tb's filled 4f level can really lie above the anions' bands, and narrow the gap greatly."], "caution": "Some of these results are doubtful; see the notes after them.", "values": {"electronic_permittivity": 5.62, "refractive_index": 2.37, "principal_refractive_indices": [2.362, 2.362, 2.388], "birefringence": 0.025, "reflectance_below_the_gap": 0.165, "electronic_polarisability_Å3_per_formula_unit": 23.7, "electronic_permittivity_tensor": [[5.58, 0, 0], [0, 5.58, 0], [0, 0, 5.7]], "born_charges_e": [{"site": "Tb", "mean": 3.73, "tensor": [[3.92, 0, 0], [0, 3.92, 0], [0, 0, 3.36]]}, {"site": "Ti", "mean": 6.48, "tensor": [[6.12, 0, 0], [0, 6.12, 0], [0, 0, 7.21]]}, {"site": "O1", "mean": -3.32, "tensor": [[-0.86, 0, 0], [0, -0.86, 0], [0, 0, -8.25]]}, {"site": "O2", "mean": -3.08, "tensor": [[-1.99, 0, 0], [0, -5.17, 0], [0, 0, -2.08]]}, {"site": "S", "mean": -2.4, "tensor": [[-2.45, 0, 0], [0, -2.45, 0], [0, 0, -2.29]]}]}, "structure": {"cell": {"a": 3.778, "c": 22.951}, "sites": [["Tb", "4e", 0, 0, 0.3339], ["Ti", "4e", 0, 0, 0.0783], ["O", "2a", 0, 0, 0], ["O", "8g", 0, 0.5, 0.099], ["S", "4e", 0, 0, 0.2046]], "relaxed_in": "r²SCAN", "starting_structure": "a measured one from the Crystallography Open Database"}, "ground_state": {"method": "r²SCAN", "program": "our DFT code", "energy_above_hull_meV_per_atom": 0, "magnetic_order_without_4f_moments": "none"}, "notes_on_the_results": {"notes": ["Where the gap without exact exchange is narrow or closed, as it is here, HSE06's electronic permittivity can be far off.", "The remaining notes are on the crystal's structure and ground state.", "At its size, the gap in r²SCAN is typically 20 to 40% too narrow, by our tests, and can be under half the real one."]}, "run_times": {"this_property": ["Our DFT code, HSE06 single point (11 atoms, 49 k-points): 33 s on 16 vCPUs (Intel Xeon).", "Our DFT code, HSE06 DFPT permittivity and Born charges with their ground state (11 atoms, 49 k-points): 7.1 min on 16 vCPUs (Intel Xeon).", "Together these used 2.0 vCPU-hours."]}}